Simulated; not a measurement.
{"formula": "AgCuAl2Se4", "space_group": "I-42m", "property": "surface energy and band edges", "of": {"face": "(1 0 2)", "termination": "Se, with AgCuAl2Se2 at 0.12 Å beneath it as cut"}, "method": {"name": "r²SCAN on a slab, with HSE06 for the band edges that are marked so", "program": "dft", "known_error": "In our tests on ten faces, ionisation energies were on average 0.4 eV off in HSE06 and 0.8 in r²SCAN, and up to 1.1 and 1.7 too low (MgO), and seven faces' affinities 0.3 and 0.4 eV off on average, and up to 0.9 and 1.2; the surface energy is untested."}, "notes": ["The cut breaks 4.4 Al–Se (2.42 Å), 2.2 Ag–Se (2.61 Å) and 2.2 Cu–Se (2.42 Å) bonds per nm², for the two new faces together.", "The slab is bare and stoichiometric. A learned potential (PET-OMat) chose its cut and starting positions, from which r²SCAN relaxed it, with its middle held. A reconstruction may have been missed.", "The remaining notes are on the crystal's structure and ground state.", "r²SCAN puts Cu's and Ag's filled d levels too high, so such a compound's gap is typically 0.6 to 1.1 eV too narrow, and can close."], "structure": {"cell": {"a": 5.595, "c": 11.775}, "sites": [["Ag", "2a", 0, 0, 0], ["Cu", "2b", 0, 0, 0.5], ["Al", "4d", 0, 0.5, 0.25], ["Se", "8i", 0.2346, 0.2346, 0.368]], "relaxed_in": "r²SCAN", "starting_structure": "a calculated one from the Alexandria database", "slab": {"atoms": 72, "thickness_A": 18.3, "surface_cell": {"a": 5.59, "b": 16.24, "gamma": 90.0}}}, "values": {"surface_energy_J_per_m2": 0.4, "ionisation_energy_eV": 5.32, "electron_affinity_eV": 4.23, "ionisation_energy_hse06_eV": 5.88, "electron_affinity_hse06_eV": 4.13, "gap_at_face_eV": 1.09, "tensile_surface_stress_averaged_over_directions_N_per_m": 0.6, "outer_atoms_move_out_from_slab_middle_A": {"Se": 0.46}}, "ground_state": {"method": "r²SCAN", "program": "dft", "energy_above_hull_meV_per_atom": 34, "magnetic_order": "none"}, "run_times": {"this_property": ["The learned potential PET-OMat, first guess at the structure, which DFT may not use (8 atoms): 8 s on 4 vCPUs (Intel Xeon).", "The learned potential PET-OMat, screening and relaxations of candidate slabs, 3 runs (at most 128 atoms): from 60 s (1 face) to 4.5 min (13 faces) on 16 vCPUs (Intel Xeon), summing to 6.8 min.", "r²SCAN single point, 11 runs: from 13 s (8 atoms, 80 k-points) to 2.5 min (8 atoms, 1,260 k-points) on 4 vCPUs (AMD EPYC), summing to 7.2 min.", "r²SCAN single point, 11 runs (cell with vacuum): from 23 s (64 atoms, 3 k-points) to 2.8 min (48 atoms, 60 k-points) on 16 vCPUs (AMD EPYC), summing to 11 min.", "r²SCAN relaxation in a fixed cell (24 atoms, 9 k-points, cell with vacuum, 4 steps): 49 s on 4 vCPUs (Intel Xeon Platinum 8488C).", "r²SCAN relaxation in a fixed cell, 2 runs (cell with vacuum): 27 s (48 atoms, 3 k-points, 5 steps) and 56 s (64 atoms, 4 k-points, 6 steps) on 16 vCPUs (AMD EPYC).", "r²SCAN relaxation in a fixed cell, 5 runs (cell with vacuum): from 19 s (32 atoms, 9 k-points, 5 steps) to 2.2 min (96 atoms, 4 k-points, 6 steps) on 16 vCPUs (AMD EPYC), summing to 5.8 min.", "r²SCAN single point with band energies, 4 runs (cell with vacuum): from 36 s (32 atoms, 16 k-points, bands at 24 k-points) to 4.6 min (96 atoms, 4 k-points, bands at 14 k-points) on 16 vCPUs (AMD EPYC), summing to 12 min.", "r²SCAN single point with band energies (8 atoms, 75 k-points, bands at 1 k-point): 8 s on 4 vCPUs (AMD EPYC).", "HSE06 single point, 5 runs: from 16 s (8 atoms, 75 k-points) to 7.7 min (64 atoms, 4 k-points, cell with vacuum) on 16 vCPUs, summing to 14 min.", "Together these used 14 vCPU-hours.", "These runs were for 5 cuts of its faces together."]}}